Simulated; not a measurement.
{"compound": "Mn(C13H23)2", "formula": "C26H46Mn", "g_per_mol": 413.6, "ligands_with_charges_guessed_from_their_bond_lengths": {"C13H23": "C=C(C=C([CH2-])C(C)(C)C)C(C)(C)C, bound by 2 C"}, "crystal": "The start is a measured structure (at 130 K, Reiners et al., 2016, doi:10.1021/acs.organomet.6b00281; COD 4088652). As it's used here, it's in C2/c and is made of molecules, with 4 C26H46Mn in a primitive cell.", "method": "Plane-wave PAW DFT in VASP 6.6.1, at 520 eV, without spin–orbit coupling. rev-vdW-DF2 relaxed the crystal, with its cell and in its starting symmetry unless a mode at Γ proved clearly unstable, and the free molecule. r²SCAN-D4, r²SCAN+rVV10 and, in all but the dearest crystals, PBE0-D4 are single points on those structures. The compound is taken to stay this crystal and to evaporate whole: melting, other crystal forms, the loss of a ligand and decomposition weren't calculated, so a value doesn't show that it can be sublimed. Each molecule is in a cube that keeps it over 9 Å from its images, with a dipole correction. The crystal's k-mesh is 2×2×1 for its energies, in a primitive cell of 11.9×12.2×20.6 Å, and repeats over at least 10.5 Å for its relaxation. This crystal has no PBE0-D4, as it would probably have taken over 10 hours on the one machine of 32 CPUs that a run has. No larger or smaller molecule was tried in the vapour. Its vibrations weren't calculated, so it has no vapour pressure, and the crystal's stability is untested.", "known_errors": ["In a check against measurements, rev-vdW-DF2 met our marks for enthalpies and temperatures, but missed our mark for changes between like compounds. They're mostly halides, carbonyls, cyclopentadienyls and β-diketonates, with no amide or alkoxide. Some vibrations, single points and gases' shapes were redone after its first scores.", "On 69 measured crystals the enthalpy's mean error was 13% in rev-vdW-DF2, 13% in r²SCAN-D4, 19% in r²SCAN+rVV10 and 11% in PBE0-D4, with biases of +8%, +3%, +17% and +3%. Part of that is the measurements', as two of one compound differ by 13% on average, in the 39 that have several. In rev-vdW-DF2 the change between 92 like pairs was off by 14 kJ/mol (81% of its mean size), with the right sign in 40 of the 53 changes of 10 kJ/mol or more.", "On 29, the kelvins at which a measured pressure is reached were off by 8%, 12%, 8% and 12%, in that order of methods, and the pressures by a mean 1.0, 1.6, 1.0 and 1.7 powers of ten. For the 16 metal-organics, hypothetical packings included, log10 of the calculated pressure over the measured one averaged +1.2, +1.9, +0.1 and +2.4, and 9 M(acac)3's entropies of sublimation were 12 to 20% too high, which r²SCAN+rVV10's high enthalpies offset.", "Hypothetical packings were off by 24% in 25 enthalpies and 15% in 6 temperatures, in rev-vdW-DF2. The worst temperature, ZrBr4's, was off by -44%.", "A second DFT program, our DFT code, repeated 44 early crystals' static energies on the same structures. It differed by a mean 1.5% in r²SCAN+rVV10, but was always lower in rev-vdW-DF2: by 4 to 7% for compounds with carbon, and by up to 18% for halides.", "In small crystals, 680 eV (six tested) or finer grids (five) moved the static energies by 0.6% at most. Another 3 Å on the least vacuum and the mesh's least repeat (eleven) moved them by up to 0.3%, or 2% in SbI3. A larger cell for the vibrations moved six crystals' entropies by up to 1.6%, and their lowest optical modes by up to 7%, but in 39 whose first cell had forces of over 0.04 eV/Å it moved the entropy by up to 6%, and in 17 of those a low mode by 10 to 58%. ", "For a random 30 early molecules of over 35 atoms, a longer search of the gas's shapes, from another seed, gained at most 0.6 kJ/mol (0.3% of the static energy). "], "spin": {"net_unpaired_electrons": "5", "about": "The lowest that was found in r²SCAN, for the molecule in its starting shape. It's held in both phases, with the crystal's molecules parallel.", "others_in_kJ_per_mol_above_it": {"3": 161, "1": 215}}, "sublimation": [{"change": "Mn(C13H23)2, crystal → Mn(C13H23)2, gas", "static_energy_kJ_per_mol": {"rev-vdW-DF2": 141.8, "r²SCAN-D4": 124.8, "r²SCAN+rVV10": 145.3, "range": "20.5 kJ/mol, 15% of their mean size"}, "enthalpy_at_298_K_kJ_per_mol_guessed_as_2RT_less": {"rev-vdW-DF2": 136.9, "r²SCAN-D4": 119.9, "r²SCAN+rVV10": 140.4, "range": "20.5 kJ/mol, 15% of their mean size"}}], "parts_of_the_first_static_energy_kJ_per_mol": {"parting_the_rigid_molecules_in_rev-vdW-DF2": 150.3, "their_relaxing_in_the_gas_in_rev-vdW-DF2": -8.4, "the_D4_term_of_r²SCAN-D4": 90.1}, "in_rev-vdW-DF2": {"mean_bonds_Å": {"measured": {"Mn–C": 2.332}, "relaxed_crystal": {"Mn–C": 2.245}, "gas": {"Mn–C": 2.248}}, "crystal": {"density_g_per_cm3": 1.11, "short_contacts_between_molecules_Å": {"C···H": 2.68, "H···H": 2.21, "C···C": 3.49}, "space_group": "C2/c", "hall_symbol": "-C 2yc", "cell_Å_and_degrees": [21.246, 11.858, 20.55, 90.0, 106.969, 90.0], "fractional_sites": "Mn 0.7155 0.5537 0.6058; C 0.7882 0.5420 0.4970; C 0.6091 0.5348 0.6674; C 0.7199 0.5467 0.4702; C 0.8265 0.5786 0.5633; C 0.6346 0.4294 0.6588; C 0.6429 0.6414 0.6776; C 0.6292 0.4071 0.4159; C 0.6597 0.5597 0.3462; C 0.7332 0.3936 0.3857; C 0.9274 0.5510 0.6672; C 0.9375 0.5364 0.5497; C 0.8774 0.3869 0.5952; C 0.6051 0.2374 0.6916; C 0.5932 0.2798 0.5685; C 0.5143 0.3602 0.6242; C 0.6393 0.8550 0.6557; C 0.5599 0.7617 0.7072; C 0.5516 0.7323 0.5834; C 0.6867 0.4770 0.4058; C 0.8915 0.5142 0.5942; C 0.5869 0.3291 0.6357; C 0.5993 0.7469 0.6555; C 0.6773 0.6087 0.5012; C 0.8054 0.6583 0.6019; C 0.7037 0.4089 0.6660; C 0.7107 0.6523 0.7032; H 0.8143 0.4892 0.4702; H 0.5559 0.5404 0.6572; H 0.5911 0.4596 0.4272; H 0.6470 0.3462 0.4576; H 0.6057 0.3596 0.3689; H 0.6334 0.5131 0.2997; H 0.6999 0.6073 0.3351; H 0.6256 0.6208 0.3581; H 0.7054 0.3458 0.3404; H 0.7542 0.3327 0.4269; H 0.7739 0.4362 0.3724; H 0.8979 0.5338 0.7023; H 0.9399 0.6415 0.6705; H 0.9737 0.5034 0.6857; H 0.9460 0.6275 0.5457; H 0.9173 0.5030 0.4977; H 0.9856 0.4955 0.5725; H 0.9234 0.3398 0.6177; H 0.8546 0.3536 0.5438; H 0.8435 0.3694 0.6259; H 0.5719 0.1642 0.6764; H 0.6000 0.2702 0.7400; H 0.6561 0.2082 0.7005; H 0.6438 0.2532 0.5727; H 0.5780 0.3426 0.5274; H 0.5610 0.2054 0.5537; H 0.9976 0.9236 0.5836; H 0.5049 0.3928 0.6708; H 0.9835 0.7845 0.6083; H 0.6698 0.8490 0.6207; H 0.6714 0.8753 0.7070; H 0.6051 0.9265 0.6389; H 0.5288 0.8379 0.6949; H 0.5932 0.7714 0.7592; H 0.5274 0.6891 0.7067; H 0.5208 0.8083 0.5688; H 0.5184 0.6598 0.5798; H 0.5789 0.7200 0.5459; H 0.6245 0.5984 0.4761; H 0.6884 0.6988 0.5109; H 0.7720 0.7260 0.5775; H 0.8360 0.6783 0.6532; H 0.7151 0.3241 0.6516; H 0.7387 0.4329 0.7148; H 0.7338 0.7351 0.7073; H 0.7405 0.5874 0.7354"}, "gas": {"Mn(C13H23)2": {"search": "The learned potential OrbMol-v2 relaxed 24 shaken starts, with any groups turned, and no other isomer tried. DFT relaxed the shape that it has in the crystal's start, and the potential's lowest. The second ended lower, by 4.0 kJ/mol.", "ligand_atoms_at_bonding_distance": "Mn has 7 C", "dipole_D_in_r²SCAN": 0.76, "structure_Å": "Mn 0.935 0.001 0.046; C -0.973 0.772 2.498; C 0.843 -0.780 -2.399; C -1.260 -0.472 1.955; C 0.238 1.518 2.348; C 0.288 0.516 -2.242; C 2.009 -1.341 -1.791; C -3.246 -1.364 0.638; C -2.662 -2.312 2.891; C -3.698 -0.055 2.694; C -0.194 3.371 3.965; C -1.015 3.595 1.594; C 1.410 3.785 2.101; C -1.967 1.596 -1.739; C -1.940 -0.535 -3.021; C -1.041 1.549 -4.072; C 3.334 -3.443 -1.128; C 2.413 -3.170 -3.426; C 0.886 -3.628 -1.474; C -2.700 -1.023 2.040; C 0.119 3.049 2.487; C -1.155 0.760 -2.749; C 2.153 -2.878 -1.931; C -0.275 -1.294 1.254; C 1.460 0.920 2.005; C 0.944 1.580 -1.587; C 2.930 -0.623 -1.023; H -1.799 1.313 2.957; H 0.222 -1.495 -2.932; H -2.603 -2.076 0.100; H -3.345 -0.457 0.023; H -4.244 -1.822 0.730; H -3.675 -2.738 2.982; H -2.285 -2.098 3.904; H -2.008 -3.071 2.439; H -4.696 -0.521 2.715; H -3.782 0.888 2.131; H -3.422 0.182 3.734; H 0.607 2.998 4.622; H -1.141 2.917 4.290; H -0.276 4.462 4.103; H -1.989 3.148 1.841; H -0.807 3.384 0.534; H -1.100 4.687 1.718; H 1.253 4.870 2.197; H 1.698 3.578 1.057; H 2.252 3.511 2.755; H -3.014 1.663 -2.073; H -1.590 2.625 -1.649; H -1.954 1.140 -0.735; H -2.974 -0.279 -3.301; H -1.980 -1.182 -2.132; H -1.515 -1.112 -3.856; H -0.481 0.973 -4.825; H -0.519 2.505 -3.915; H -2.044 1.761 -4.477; H 3.390 -4.531 -1.287; H 3.213 -3.271 -0.047; H 4.294 -3.009 -1.446; H 2.561 -4.252 -3.575; H 3.316 -2.646 -3.775; H 1.570 -2.852 -4.056; H 1.015 -4.709 -1.641; H -0.014 -3.310 -2.020; H 0.705 -3.467 -0.400; H -0.715 -2.165 0.751; H 0.557 -1.647 1.888; H 1.683 -0.078 2.394; H 2.345 1.549 1.891; H 0.400 2.514 -1.440; H 2.020 1.715 -1.673; H 3.708 -1.156 -0.479; H 3.153 0.424 -1.208"}}}, "run_times": ["r²SCAN single point on a molecule, to choose its spin, in VASP, 3 runs (73 atoms): 149 to 187 s each on 32 vCPUs (AMD EPYC, Intel Xeon).", "rev-vdW-DF2 relaxation of a crystal and its cell in VASP (292 atoms): 3,342 s on 32 vCPUs (Intel Xeon).", "single points on a crystal, up to r²SCAN+rVV10, in VASP (292 atoms): 5,032 s on 32 vCPUs (AMD EPYC).", "rev-vdW-DF2 single point on a molecule in its crystal's shape, in VASP (73 atoms): 1,864 s on 32 vCPUs (Intel Xeon).", "a search of a molecule's shapes, with the learned potential OrbMol-v2 (73 atoms): 195 s on 8 vCPUs (Intel Xeon).", "rev-vdW-DF2 relaxation of a molecule in VASP, 2 runs (73 atoms): 1,733 to 2,370 s each on 32 vCPUs (Intel Xeon).", "single points on a molecule, up to r²SCAN+rVV10, in VASP (73 atoms): 1,470 s on 32 vCPUs (AMD EPYC).", "single points on a molecule, up to PBE0, in VASP (73 atoms): 1,419 s on 32 vCPUs (Intel Xeon)."]}